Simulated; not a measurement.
{"formula": "Ac2SbH3", "space_group": "C2/m", "property": "refractive index and optical absorption", "method": {"name": "r²SCAN by independent particles, moved to HSE06's gap, without excitons, local fields, phonons or spin–orbit coupling", "program": "dft", "known_error": "In our tests on 54 crystals with direct gaps over 1.2 eV, it missed the refractive index measured below the gap by 3% on average, while Abbe numbers were about a quarter too high, and absorption near the edge was often only half the measured."}, "notes": ["If p, d or f levels of Sb form a band edge, spin–orbit coupling mixes them, which can brighten a weak or forbidden transition, though not one that parity forbids, and can shrink the spread between polarisations.", "The onsets share the error of HSE06's gap. In our tests on 150 semiconductors to which it gave 1 to 4 eV, HSE06 missed the measured gap by 0.3 eV on average, and was up to about 1 eV too narrow in ionic ones.", "Coordinates of k are in the reciprocal axes of the conventional cell.", "The remaining notes are on the crystal's structure and ground state.", "The gap in r²SCAN is typically 20 to 30% too narrow, by our tests."], "caution": "Some of these results are doubtful; see the notes after them.", "values": {"refractive_index_at_long_wavelengths": 3.08, "electronic_permittivity": 9.46, "refractive_index_at_589_nm": 3.76, "refractive_index_at_589_nm_by_polarisation": {"along b": 3.65, "at 8° from a": 3.82, "nearly perpendicular to the ab plane": 3.87}, "birefringence_at_long_wavelengths": 0.112, "birefringence_at_589_nm": 0.227, "abbe_number": null, "onset_of_direct_absorption_at_1_per_μm_eV": 1.56, "onset_above_band_gap_eV": 0.16, "onset_of_direct_absorption_at_10_per_μm_eV": 1.77, "direct_absorption_at_589_nm_per_μm": 20, "efficiency_of_an_ideal_solar_cell_0.5_μm_thick_by_direct_absorption_percent": 27.4}, "structure": {"cell": {"a": 16.527, "b": 4.324, "c": 7.854, "beta": 114.92}, "sites": [["Ac", "4i", 0.0276, 0, 0.2627], ["Ac", "4i", 0.2946, 0, 0.3047], ["Sb", "4i", 0.3689, 0, 0.9525], ["H", "4i", 0.0946, 0, 0.6211], ["H", "4i", 0.1935, 0, 0.4788], ["H", "4i", 0.4362, 0, 0.5808]], "relaxed_in": "r²SCAN", "starting_structure": "a calculated one from the Alexandria database"}, "ground_state": {"method": "r²SCAN", "program": "dft", "energy_above_hull_meV_per_atom": 21, "magnetic_order": "none"}, "notes_on_the_results": {"notes": ["Every transition is moved up by 0.17 eV, which makes the least direct gap 1.53 eV, as in HSE06. The band gap in HSE06 is 1.41 eV, and without phonons nothing is absorbed between the two.", "The transition across r²SCAN's least direct gap, at a point near k = (0.62, 0, −0.34), is weak: its Kane energy 2|p|²/m is 0.04 eV, as a mean over polarisations. The first transition at that point whose mean Kane energy is 1 eV or more lies 0.04 eV higher.", "Some polarisation reaches 1 per μm at 1.54 eV, and at 1.72 eV all of them do, a spread of 0.18 eV. The first polarisation lies along b and the last at 15° from c, 90° apart.", "Up to 9 eV, the mean ε₂, smoothed by 0.1 eV, has a peak of 9.6 at 3.2 eV.", "Light of 589 nm lies above the direct gap, so the index there is the real part of a complex one, which we haven't tested and which can change fast with the wavelength. The mean index doesn't rise from 656 nm to 486, where it is 3.71 and 3.42, so it has no Abbe number.", "Sunlight (AM1.5G) offers 32.6 mA/cm² above the band gap of 1.41 eV, of which a film 500 nm thick on a mirror, with no reflection at its front, absorbs 27.0 by direct transitions. With only the radiative loss of a perfect absorber with that gap, a film's efficiency would be 27.4%.", "Spin–orbit coupling, which is left out, narrows the least direct gap by 0.06 eV, and may move the onsets by as much."]}, "run_times": {"this_property": ["HSE06 single point with band energies (12 atoms, 80 k-points, bands at 8 k-points): 28 s on 32 vCPUs (Intel Xeon).", "r²SCAN single point with independent-particle optics, 2 runs (12 atoms, 64 k-points): 41 s (1 k-point for the optics, 66 empty bands) and 19 min (97 empty bands, k·p interpolation between the k-points) on 4 vCPUs (Intel Xeon).", "Together these used 95 vCPU-minutes."]}}